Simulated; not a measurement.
{"series": "Capture at the levels of C_O–S_O in monoclinic HfO₂", "what_changes": "the charge", "about": "These values are gathered from the members' own records, and the series may have further members that aren't given here. A pair of members is compared in the methods that have both. The methods disagree on it if two put it in opposite orders, each by more than any stated margin, and it's otherwise too close to tell if one is within that margin. Signs are counted likewise. A percentage is null where the mean size is within the margin. Agreement between methods doesn't show that they're right.", "quantities": [{"quantity": "the level above the valence band, in eV", "methods_and_checks": ["DFT, in supercells of 120 to 224 sites, with the screened hybrid HSE06, r²SCAN with 1/ε∞ of exact exchange (DD-r²SCAN), the middle-range hybrid HISS and plain r²SCAN. Each has its own band edges and its own curves, along the line between the two charges' minima. A small v is a vacancy. HSE06's levels passed their lab check, missing 55 measured ones, mostly in Si, Ge and GaN, by 0.13 eV on average (10% of the gap), while HISS's and r²SCAN's failed it. HSE06's differences within a host missed by 0.14 eV, nearly their own mean size, its only three in oxides were about 0.4 eV too shallow, and no gate oxide or silicon nitride was checked."], "members": [{"member": "(+3/+2)", "note": "It lies on site 2 of O's 2 kinds (3 Hf at a mean 2.08 Å in the crystal) and site 2 of O's 2 kinds (3 Hf at a mean 2.08 Å in the crystal). +3 is never the stable charge. Its own record has further notes. In C_O–S_O(+3), S has left its site. In C_O–S_O(+3), C has left its site. In C_O–S_O(+2), S has left its site.", "HSE06": 2.13, "DD-r²SCAN": 2.61, "HISS": 2.69, "r²SCAN": 1.42}, {"member": "(+1/0)", "note": "It lies on site 2 of O's 2 kinds (3 Hf at a mean 2.08 Å in the crystal) and site 2 of O's 2 kinds (3 Hf at a mean 2.08 Å in the crystal). Its own record has further notes.", "HSE06": 3.09, "DD-r²SCAN": 3.62, "HISS": 3.75, "r²SCAN": 2.38}, {"member": "(0/-1)", "note": "It lies on site 1 of O's 2 kinds (4 Hf at a mean 2.20 Å in the crystal) and site 2 of O's 2 kinds (3 Hf at a mean 2.08 Å in the crystal). -1 is never the stable charge. Its own record has further notes.", "HSE06": 4.24, "DD-r²SCAN": 4.61, "HISS": 4.86, "r²SCAN": 3.34}], "agreement": {"margin": 0.03, "all methods": {"on_each_member's_sign": {"disagree": 0}, "on_each_pair's_order": {"disagree": 0}}, "DD-r²SCAN against HSE06": {"on_each_member's_sign": {"disagree": 0}, "on_each_pair's_order": {"disagree": 0}, "mean_difference": 0.46, "mean_absolute_difference_as_percent_of_the_mean_size": 14.6, "mean_absolute_difference_in_changes_between_members_as_percent_of_their_mean_size": 7.6}, "HISS against HSE06": {"on_each_member's_sign": {"disagree": 0}, "on_each_pair's_order": {"disagree": 0}, "mean_difference": 0.613, "mean_absolute_difference_as_percent_of_the_mean_size": 19.5, "mean_absolute_difference_in_changes_between_members_as_percent_of_their_mean_size": 4.7}, "r²SCAN against HSE06": {"on_each_member's_sign": {"disagree": 0}, "on_each_pair's_order": {"disagree": 0}, "mean_difference": -0.773, "mean_absolute_difference_as_percent_of_the_mean_size": 24.5, "mean_absolute_difference_in_changes_between_members_as_percent_of_their_mean_size": 9.0}}}, {"quantity": "the mean of the two charges' relaxation energies, in eV", "methods_and_checks": ["DFT, in supercells of 120 to 224 sites, with the screened hybrid HSE06, r²SCAN with 1/ε∞ of exact exchange (DD-r²SCAN), the middle-range hybrid HISS and plain r²SCAN. Each has its own band edges and its own curves, along the line between the two charges' minima. A small v is a vacancy. These missed their lab check: 20 in HSE06, mostly in GaN, were too large by 0.17 eV on average (53% of their mean), as an offset and not a factor, though changes within a host were good to 28%."], "members": [{"member": "(+3/+2)", "note": "It lies on site 2 of O's 2 kinds (3 Hf at a mean 2.08 Å in the crystal) and site 2 of O's 2 kinds (3 Hf at a mean 2.08 Å in the crystal). +3 is never the stable charge. Its own record has further notes. In C_O–S_O(+3), S has left its site. In C_O–S_O(+3), C has left its site. In C_O–S_O(+2), S has left its site.", "HSE06": 1.05, "DD-r²SCAN": 1.1, "HISS": 1.14, "r²SCAN": 0.99}, {"member": "(+1/0)", "note": "It lies on site 2 of O's 2 kinds (3 Hf at a mean 2.08 Å in the crystal) and site 2 of O's 2 kinds (3 Hf at a mean 2.08 Å in the crystal). Its own record has further notes.", "HSE06": 0.87, "DD-r²SCAN": 0.91, "r²SCAN": 0.83}, {"member": "(0/-1)", "note": "It lies on site 1 of O's 2 kinds (4 Hf at a mean 2.20 Å in the crystal) and site 2 of O's 2 kinds (3 Hf at a mean 2.08 Å in the crystal). -1 is never the stable charge. Its own record has further notes.", "HSE06": 1.77, "DD-r²SCAN": 1.87, "HISS": 1.93, "r²SCAN": 1.69}]}, {"quantity": "the classical barrier to capturing an electron, in eV, where the level is in the gap and the curves give one under 2.5", "methods_and_checks": ["DFT, in supercells of 120 to 224 sites, with the screened hybrid HSE06, r²SCAN with 1/ε∞ of exact exchange (DD-r²SCAN), the middle-range hybrid HISS and plain r²SCAN. Each has its own band edges and its own curves, along the line between the two charges' minima. A small v is a vacancy. These missed their lab check: half of 16 in HSE06 were 0.12 to 2.3 eV where the measured activation energy is under 0.09, so a high one doesn't show that the real capture is slow."], "members": [{"member": "(+3/+2)", "note": "It lies on site 2 of O's 2 kinds (3 Hf at a mean 2.08 Å in the crystal) and site 2 of O's 2 kinds (3 Hf at a mean 2.08 Å in the crystal). +3 is never the stable charge. Its own record has further notes. In C_O–S_O(+3), S has left its site. In C_O–S_O(+3), C has left its site. In C_O–S_O(+2), S has left its site."}, {"member": "(+1/0)", "note": "It lies on site 2 of O's 2 kinds (3 Hf at a mean 2.08 Å in the crystal) and site 2 of O's 2 kinds (3 Hf at a mean 2.08 Å in the crystal). Its own record has further notes."}, {"member": "(0/-1)", "note": "It lies on site 1 of O's 2 kinds (4 Hf at a mean 2.20 Å in the crystal) and site 2 of O's 2 kinds (3 Hf at a mean 2.08 Å in the crystal). -1 is never the stable charge. Its own record has further notes. DD-r²SCAN's and r²SCAN's rest on an extended curve.", "HSE06": 0.0, "DD-r²SCAN": 0.02, "HISS": 0.0, "r²SCAN": 0.03}]}, {"quantity": "the classical barrier to capturing a hole, in eV, where the level is in the gap and the curves give one under 2.5", "methods_and_checks": ["DFT, in supercells of 120 to 224 sites, with the screened hybrid HSE06, r²SCAN with 1/ε∞ of exact exchange (DD-r²SCAN), the middle-range hybrid HISS and plain r²SCAN. Each has its own band edges and its own curves, along the line between the two charges' minima. A small v is a vacancy. These missed their lab check: half of 16 in HSE06 were 0.12 to 2.3 eV where the measured activation energy is under 0.09, so a high one doesn't show that the real capture is slow."], "members": [{"member": "(+3/+2)", "note": "It lies on site 2 of O's 2 kinds (3 Hf at a mean 2.08 Å in the crystal) and site 2 of O's 2 kinds (3 Hf at a mean 2.08 Å in the crystal). +3 is never the stable charge. Its own record has further notes. In C_O–S_O(+3), S has left its site. In C_O–S_O(+3), C has left its site. In C_O–S_O(+2), S has left its site.", "r²SCAN": 0.06}, {"member": "(+1/0)", "note": "It lies on site 2 of O's 2 kinds (3 Hf at a mean 2.08 Å in the crystal) and site 2 of O's 2 kinds (3 Hf at a mean 2.08 Å in the crystal). Its own record has further notes."}, {"member": "(0/-1)", "note": "It lies on site 1 of O's 2 kinds (4 Hf at a mean 2.20 Å in the crystal) and site 2 of O's 2 kinds (3 Hf at a mean 2.08 Å in the crystal). -1 is never the stable charge. Its own record has further notes. HSE06's, DD-r²SCAN's and HISS's rest on an extended curve."}]}]}